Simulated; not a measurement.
{"formula": "Sr2EuRuO6", "space_group": "P2_1/c", "property": "Mössbauer parameters", "of": {"nucleus": "151Eu"}, "method": {"name": "r²SCAN", "program": "dft", "known_error": "In our tests its isomer shifts missed 26 measured ones by 1.3 mm/s on average, of a range of 14."}, "notes": ["The parameters are for atoms at rest. Velocities are for the γ ray of 21.54 keV. The coupling is eQVzz, for the ground level's tabulated quadrupole moment Q of +903 mb (Stone, IAEA, INDC(NDS)-0833, 2021).", "The isomer shift is against EuF₃, from the density at the nucleus by a straight line that is fitted to the measured shifts of 26 sites. It spreads the shifts of Eu(II) about half as widely again as they are measured. For Eu(III) it has held only in oxides and a fluoride. Beside Cl and Br, r²SCAN left that ion partly divalent, and its shift 4 mm/s too low. We haven't compared this nucleus's calculated couplings with measured ones.", "Spin–orbit coupling is left out, which can move the gradients at and beside Eu. In our tests it moved some heavy elements' by next to nothing, and Bi's in Bi₂Se₃ by over half.", "The gradients are those of the magnetic state, whose order, uneven filling of the orbitals or slight distortion can give a site a gradient or an asymmetry that the structure's symmetry forbids.", "The remaining notes are on the crystal's structure and ground state.", "r²SCAN puts Eu's filled 4f levels too high, which narrows the gap of a compound of divalent Eu or closes it, and its volume can be 5% too small. It also binds trivalent Eu too weakly, by about 0.6 eV for each Eu atom beyond its usual error, in our test against measurement.", "Beside the open 4f shell of trivalent Ce, Eu or Yb, the gap in r²SCAN usually opens at the 4f levels, and was 4 to 8 times too narrow in our tests on five oxides.", "r²SCAN can choose the wrong magnetic order, or give one to a crystal that really has none."], "caution": "The crystal's structure or ground state is in some doubt; see the notes after the results.", "values": {"sites": {"Eu": {"isomer_shift_mm_per_s": 2.5, "quadrupole_coupling_mm_per_s": null}}}, "structure": {"cell": {"a": 5.786, "b": 5.887, "c": 9.987, "beta": 124.62}, "sites": [["Sr", "4e", 0.2614, 0.0408, 0.7508], ["Eu", "2a", 0, 0, 0], ["Ru", "2d", 0.5, 0, 0.5], ["O", "4e", 0.191, 0.0223, 0.2695], ["O", "4e", 0.272, 0.6929, 0.0412], ["O", "4e", 0.3543, 0.2301, 0.0444]], "relaxed_in": "r²SCAN", "starting_structure": "a calculated one from the Open Quantum Materials Database"}, "ground_state": {"method": "r²SCAN", "program": "dft", "energy_above_hull_meV_per_atom": 0, "magnetic_order": "antiferromagnetic"}, "notes_on_the_results": {"notes": ["At Eu the calculation gives a quadrupole coupling eQVzz of +3.83 mm/s, from Vzz = +3.05 at 20° to its shortest bond (to O) and η = 0.35, with Vzz in 10²¹ V/m².", "No quadrupole coupling is given as a value, since the f shell isn't half full, and this calculation can't be relied on for which of its orbitals are filled.", "No hyperfine field is given, since in our tests at Eu and Gd its contact part was 3 to 8 times the whole measured field.", "The remaining notes are on the crystal's structure and ground state.", "Its Eu has a moment of about 6 μB, which marks it as trivalent, or nearly so. The real trivalent ion has no moment in its ground state, since its orbital moment, which is left out here, cancels its spin. r²SCAN also puts its one empty majority-spin 4f level at or just above the Fermi level, which closes any real gap or makes it far too narrow.", "The ground state leaves out spin–orbit coupling, which is strong on Ru, and can change or remove the moments, and with them the order and any gap."]}, "run_times": {"this_property": ["r²SCAN single point with electric field gradients (20 atoms, 150 k-points, spin-polarised): 67 s on 16 vCPUs (AMD EPYC)."]}}